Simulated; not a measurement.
{"formula": "Nb5Si3", "space_group": "I4/mcm", "property": "electron–phonon coupling and superconductivity", "method": {"name": "Harmonic phonons and their coupling to the electrons by linear response in r²SCAN, without spin–orbit coupling, and then the isotropic Eliashberg equations, with an assumed μ* of 0.13, the conventional value (arXiv:cond-mat/9604124), which we take at the phonons' root mean square energy", "program": "dft", "known_error": "In our tests on 39 superconductors it gave 0.3 to 5.5 times the measured transition temperature, and typically 1.3 times, on 20 its λ was typically 1.5 times the value inferred from experiment, and a few metals that hardly superconduct, or don't, got transitions of up to 12 K."}, "notes": ["The mesh of phonons stands for a supercell 12 Å wide. The electrons' smearing of 0.4 eV, with which the phonons were calculated, can hide a weak charge-density wave. For the sums over the Fermi surface, the phonons and their coupling were interpolated onto a much denser mesh.", "A transition temperature of zero means that none was found down to 0.1 K."], "caution": "Some of these results are doubtful; see the notes after them.", "values": {"electron_phonon_coupling_lambda": 0.31, "lambda_by_the_element_that_moves": {"Nb": 0.26, "Si": 0.06}, "three_lowest_branches_share_of_lambda_percent": 7, "most_strongly_coupled_share_of_the_zone_that_gives_half_of_lambda_percent": 48, "superconducting_temperature_K": 0.0, "superconducting_temperature_at_other_mu_star_K": {"0.10": 0.18, "0.16": 0}, "superconducting_temperature_anisotropic_K": 0.0, "sommerfeld_coefficient_with_phonon_enhancement_mJ_per_K2_per_mol_of_formula_units": 8.9, "states_of_both_spins_at_fermi_level_per_eV_per_atom": 0.36, "plasma_energy_eV": 3.7, "root_mean_square_fermi_speed_1e6_m_per_s": 0.49, "coupling_weighted_logarithmic_mean_phonon_energy_meV": 24, "coupling_weighted_root_mean_square_phonon_energy_meV": 27, "lambda_times_mean_square_phonon_energy_meV2": 230, "phonon_energy_below_which_half_of_lambda_lies_meV": 22, "highest_phonon_energy_meV": 59}, "structure": {"cell": {"a": 6.586, "c": 11.882}, "sites": [["Nb", "4c", 0, 0, 0], ["Nb", "16l", 0.1665, 0.6665, 0.1487], ["Si", "4a", 0, 0, 0.25], ["Si", "8h", 0.3713, 0.8713, 0]], "relaxed_in": "r²SCAN", "starting_structure": "a measured one from the Crystallography Open Database"}, "ground_state": {"method": "r²SCAN", "program": "dft", "energy_above_hull_meV_per_atom": 0, "magnetic_order": "none"}, "notes_on_the_results": {"notes": ["With an eighth of the points on the mesh for the Fermi surface, λ comes out 1% higher. The full mesh's density of states is within 3% of the converged one. The phonons' own mesh wasn't refined. The phonons were calculated directly at none of the wavevectors that would double the primitive cell, so an instability there could be missed.", "The remaining notes are on the crystal's structure and ground state.", "Learned potentials relaxed some other structures of this formula and put them higher, and DFT didn't calculate them, so one may still be lower."]}, "run_times": {"this_property": ["r²SCAN single point (16 atoms, 32 k-points): 9 s on 4 vCPUs (Intel Xeon).", "r²SCAN single point (16 atoms, 432 k-points): 8 s on 16 vCPUs (AMD EPYC).", "r²SCAN relaxation (16 atoms, 144 k-points, 2 steps): 7 s on 16 vCPUs (AMD EPYC).", "r²SCAN DFPT electron–phonon coupling with its ground state, Boltzmann resistivity and Eliashberg equations (16 atoms, 243 k-points, 9-point q-mesh, 4,608-point fine k- and q-mesh): 5.5 h on 60 vCPUs (Intel Xeon).", "Together these used 329 vCPU-hours."]}}